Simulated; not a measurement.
{"film": "amorphous In–Ga–Zn oxide (In:Ga:Zn = 1:3:6)", "defect": "two H in an oxygen vacancy", "method": "Plane-wave PAW DFT in VASP 6.6.1, with the potentials In_d, Ga_d_GW, Zn, O and H, at 450 eV, in a periodic amorphous cell of about 72 metal atoms, made self-consistent at the one k-point (¼, ¼, ¼). Each run begins with a rough one in PBEsol, which in a charged cell gives a BRMIX warning, as it starts from neutral atoms. Every run is a single point at a structure that r²SCAN relaxed in our DFT code, in a cell that a learned potential had quenched. A defect's structure is a minimum from a search about one site. It needn't be the lowest there, nor its charge the stable one. The cell has one defect for about 100 O, and a uniform background cancels any charge. Its O are matched to the perfect film's by the least movement, which also names any vacant site, and a distance from the defect is from the nearest of that site and its H. r²SCAN and LAK are meta-GGAs, and HSE06 is a screened hybrid. A shift is a core electron's binding energy, as XPS sees it, less its element's mean in the perfect cell. An initial-state shift has no hole, and is that of the depth of r²SCAN's 1s level, for the metals too. A shift with the hole comes from the cost in total energy of taking an electron from one atom's O 1s, In 3d, Ga 2p or Zn 2p shell and out of the cell, while the valence electrons relax, without spin, and the atoms and the other core electrons are held. That cost less the 1s level's depth is set against its mean over eight O, or two atoms of that metal, drawn at random from the perfect cell, and the difference is added to the initial-state shift. A defect's cell is aligned with the perfect one on the levels of the half of the atoms that lie furthest from the defect. The atoms described are any hydroxyl's O, the nearest metal to any H on metal and, where electrons are trapped, the nearby metal or pair of metals whose spheres gain most s electrons in r²SCAN. Beside an H, those must also match the metals that hold the electrons in our DFT code. If that leaves no O or no metal, the most changed one is added, which is that within 4 Å whose 1s level the defect moves most, up or down. In, Ga and Zn count as bonded to O within 2.65, 2.35 and 2.5 Å, and to H within 2.45, 2.2 and 2.25, and H to O within 1.3.", "film's_making": "The film is modelled by 8 cubic, periodic and stoichiometric cells of 154 atoms, with no surface and no hydrogen of their own. A learned potential cooled each from a melt, at 10 K/ps from 1,900 to 700 K, at no pressure. r²SCAN relaxed the cells to zero pressure, though a cube keeps a shear stress of about 1 GPa, and aged them: it put a vacancy (neutral, and +2) or a proton at each O, or a hydride beside each metal atom, relaxed, undid that and relaxed again, and kept any form that was over 0.04 eV lower with no O–O or metal–metal bond. A wider search can still find lower ones. A sputtered or ALD film isn't made so, and its structure may differ.", "known_errors": "An initial-state shift can have the wrong sign beside a defect: in our first 450 or so defects, r²SCAN's hole added 0.4 to 1.0 eV at a hydroxyl, and took 0.3 to 1.0 eV from a metal with trapped electrons, 0.2 ± 0.1 from a hydride's metal and 0.1 ± 0.2 from an O beside a vacancy. Beside a charged defect that was alone, with no free carriers, the shifts would be roughly 0.2 eV higher for each positive charge and lower for each negative one, which can be 100% of them, and that isn't added. The few drawn atoms leave the zero of the shifts with a hole unsure by about 0.04 eV, or 8% of a shift of 0.5 eV. In five defects' cells, a cutoff of 600 eV or four k-points moved r²SCAN's shifts by at most 0.01 eV, or 2% of their mean size. Between gases, such shifts were within about 5% of those of PySCF with all electrons, though each metal had only two or three gases. No larger cell was tried, and no second code has repeated a film.", "lab_check": "Against hydroxyls' measured O 1s shifts in eight crystalline hydroxides and oxyhydroxides, r²SCAN's were 14% (0.16 eV) off on average, mostly too small, which passes our bar of 25%. LAK's and HSE06's were 12% off. In amorphous InGaZnO₄, ZnGa₂O₄ and ZnAl₂O₄, seven separations of O 1s from a metal's line, less the same in that metal's own oxide, were 92% (0.23 eV) off in r²SCAN, which misses that bar, though the sources themselves scatter by 0.1 to 0.3 eV. The shifts of metal–metal bonds in GaSe and InSe had the right sign and were 33% too small, but are too few for a test. No shift at a vacancy or a hydride was checked.", "series": "XPS shifts: pairs of H in oxygen vacancies in amorphous In–Ga–Zn oxide (In:Ga:Zn = 1:3:6)", "cell": {"name": "cell 4, site 70", "atoms_with_no_defect": "In7 Ga21 Zn42 O84", "side_Å": 12.47, "film's_density_g/cm³": 5.44}, "charge": "0", "hydrogen_is": "two H on metals", "metals_about_the_vacant_site_in_the_perfect_film": "GaZn3", "atoms_within_4_Å_of_the_defect_or_described_below,_by_their_numbers_in_this_cell,_xyz_in_Å": "the vacant site: -0.90 0.63 -0.38; H 153: 0.00 0.00 0.00; H 154: -1.59 1.27 -1.28; Zn 61: -0.59 2.48 -1.11; Ga 22: -0.50 0.41 1.48; Zn 39: -3.07 1.38 -0.51; Zn 68: -0.73 -1.14 -1.24; O 148: -2.11 1.38 1.35; O 140: -1.46 -0.55 -2.99; O 116: -3.75 0.82 -2.47; O 139: 1.11 -1.26 -2.06; Zn 49: -2.45 0.95 -3.88; O 141: -1.19 -1.01 2.33; O 152: 0.93 1.76 -2.40; Ga 15: 2.05 0.33 -1.98; O 108: 0.77 1.60 2.25; O 84: -1.64 4.23 -1.21; O 78: -1.27 -2.69 -0.32; O 150: 2.88 0.86 -0.42; O 110: 2.41 -1.27 1.81; O 112: -1.03 3.00 -4.04; O 87: 0.82 3.46 -0.15; O 117: -4.57 2.74 -0.51; O 121: -4.40 0.04 0.24; Zn 66: -4.44 -0.81 -1.51; Zn 38: -3.29 4.22 -0.18; Zn 30: -1.94 -2.71 1.60; Ga 9: 3.60 -0.51 0.67; Ga 8: 0.47 1.95 -4.29; Zn 51: -3.60 0.06 2.11; Zn 65: 1.57 -3.03 1.60; Zn 31: -1.93 3.01 2.38; Zn 36: -5.22 2.02 -2.28; Zn 54: -0.95 4.66 -3.03; Ga 10: 1.17 3.38 1.66", "about_this_form": ["The perfect film here is a lower form of the cell, to which the search for this defect led, though the drawn atoms are the first form's."], "atoms": [{"line": "O 1s of atom 116", "is": "the most changed O within 4 Å", "neighbours_(and_how_many_O_each_metal_has)": "Zn at 1.91 Å (4 O), Zn at 1.92 Å (4 O), Zn at 2.02 Å (4 O), Zn at 2.16 Å (4 O)", "from_the_defect_Å": 2.51, "in_the_perfect_film": "Zn at 1.93 Å (4 O), Zn at 1.96 Å (4 O), Zn at 2.05 Å (5 O), Zn at 2.08 Å (4 O)", "moved_from_there_Å": 0.31, "initial-state_shift_in_r²SCAN_eV": -0.4, "of_which_the_change_from_the_perfect_film_eV": -0.31, "shift_with_the_hole_eV": {"r²SCAN": -0.58, "LAK": -0.62, "HSE06": -0.62}}, {"line": "Ga 2p of atom 22", "is": "the nearest metal to an H on metal", "neighbours": "O at 1.79, 1.89 and 1.90 Å; H at 1.62 Å; nearest metal Zn at 3.10 Å", "from_the_defect_Å": 1.62, "in_the_perfect_film": "O at 1.77, 1.88, 1.90 and 1.90 Å; nearest metal Zn at 3.03 Å", "moved_from_there_Å": 0.23, "initial-state_shift_in_r²SCAN_eV": 0.28, "of_which_the_change_from_the_perfect_film_eV": 0.28, "shift_with_the_hole_eV": {"r²SCAN": 0.11, "LAK": 0.09, "HSE06": 0.14}}, {"line": "Zn 2p of atom 61", "is": "the nearest metal to an H on metal", "neighbours": "O at 1.97, 2.04 and 2.12 Å; H at 1.58 Å; nearest metal Zn at 2.78 Å", "from_the_defect_Å": 1.58, "in_the_perfect_film": "O at 1.92, 2.00, 2.02 and 2.04 Å; nearest metal Zn at 2.76 Å", "moved_from_there_Å": 0.21, "initial-state_shift_in_r²SCAN_eV": 1.18, "of_which_the_change_from_the_perfect_film_eV": 0.48, "shift_with_the_hole_eV": {"r²SCAN": 0.87, "LAK": 0.88, "HSE06": 0.88}}], "other_atoms_within_4_Å": {"columns": "the atom (and its neighbours), its distance from the defect in Å, its initial-state shift in r²SCAN, and the change in that from the perfect film, in eV", "rows": ["Zn 39 (4 O and 1 H, was 5 O) 1.68 0.51 0.12", "Zn 68 (3 O and 1 H, was 4 O) 1.84 0.74 0.73", "O 148 (GaZn3) 2.24 0.17 0.08", "O 140 (Zn4) 2.51 -0.06 0.15", "O 139 (InGaZn2) 2.66 0.58 0.08", "Zn 49 (4 O) 2.76 0.44 0.15", "O 141 (GaZn2) 2.80 -0.66 0.06", "O 152 (Ga2Zn2) 2.80 0.65 -0.07", "Ga 15 (4 O) 2.87 0.41 0.03", "O 108 (Ga3) 2.87 0.59 -0.03", "O 84 (Zn4) 2.96 0.43 -0.25", "O 78 (GaZn3) 2.99 -0.33 0.09", "O 150 (Ga2Zn) 3.04 0.27 0.00", "O 110 (GaZn2) 3.27 -0.15 0.12", "O 112 (GaZn3) 3.30 0.25 -0.05", "O 87 (GaZn3) 3.32 0.40 0.13", "O 117 (GaZn4) 3.41 0.02 0.08", "O 121 (GaZn3) 3.42 -0.17 0.06", "Zn 66 (4 O) 3.54 0.03 -0.11", "Zn 38 (4 O) 3.57 0.34 -0.05", "Zn 30 (5 O) 3.69 -0.55 -0.02", "Ga 9 (4 O) 3.70 -0.09 0.07", "Ga 8 (4 O) 3.71 -0.19 -0.03", "Zn 51 (5 O) 3.72 0.03 0.09", "Zn 65 (4 O) 3.77 -0.40 0.12", "Zn 31 (4 O) 3.78 -0.32 -0.07", "Zn 36 (4 O) 3.84 -0.35 -0.15", "Zn 54 (4 O) 3.87 0.47 -0.10", "Ga 10 (4 O) 3.94 0.13 0.03"]}, "initial-state_shifts_in_r²SCAN_of_the_cell's_83_O": {"mean_change_from_the_perfect_film_of_the_15_within_4_Å_eV": 0.01, "greatest_eV": {"here": 1.0, "at_the_same_sites_in_the_perfect_film": 0.98}, "number_over_+0.8_eV": {"here": 2, "at_the_same_sites_in_the_perfect_film": 2}}, "mean_seconds_for_one_hole_on_16_vCPUs,_with_the_last_two_starting_from_r²SCAN's_orbitals": {"the start in PBEsol": 228, "r²SCAN": 315, "LAK": 416, "HSE06": 2463}, "run_times": ["r²SCAN ground state, with core levels and field gradients, in VASP, 2 runs (154 to 155 atoms): 388 to 525 s each on 16 vCPUs (AMD EPYC, Intel Xeon).", "single points with a core hole in r²SCAN, then LAK, then HSE06, in VASP, 3 runs (155 atoms): 3,198 to 3,731 s each on 16 vCPUs (AMD EPYC).", "LAK ground state, with core levels and field gradients, in VASP (155 atoms): 1,482 s on 16 vCPUs (AMD EPYC).", "HSE06 ground state, with core levels and field gradients, in VASP (155 atoms): 2,515 s on 16 vCPUs (AMD EPYC)."]}